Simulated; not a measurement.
{"formula": "Sr2CeMnO6", "space_group": "P2_1/c", "property": "a calculation that gave no result", "of": {"calculation": "magnetocrystalline anisotropy", "settings": {"functional": "r2SCAN", "self-consistent": false}}, "method": {"name": "magnetocrystalline anisotropy, for the crystal as relaxed in r²SCAN+U (U = 1 eV on Ce and 1.7 eV on Mn)", "program": "dft"}, "notes": ["The remaining notes are on the crystal's structure and ground state.", "In our tests on oxides, the gap in r²SCAN with a U missed measured ones by 0.5 eV on average, and was about as often too wide as too narrow.", "r²SCAN+U can choose the wrong magnetic order, or give one to a crystal that really has none."], "structure": {"cell": {"a": 5.761, "b": 5.744, "c": 9.921, "beta": 125.07}, "sites": [["Sr", "4e", 0.258, 0.0241, 0.7519], ["Ce", "2a", 0, 0, 0], ["Mn", "2d", 0.5, 0, 0.5], ["O", "4e", 0.2046, 0.0108, 0.2687], ["O", "4e", 0.2766, 0.7059, 0.0341], ["O", "4e", 0.3311, 0.2393, 0.034]], "relaxed_in": "r²SCAN+U (U = 1 eV on Ce and 1.7 eV on Mn)", "starting_structure": "a calculated one from the Alexandria database"}, "ground_state": {"method": "r²SCAN+U", "program": "dft", "energy_above_hull_meV_per_atom": 47, "magnetic_order": "antiferromagnetic"}, "notes_on_the_results": {"notes": ["The anisotropy is not settled, since second variation comes out unstable, and self-consistent runs alone aren't made for an order of so low a symmetry. The finest k-mesh has 32 points, with a smearing of 0.05 eV. An unstable response may be the method's fault, or the calculated collinear order may be no minimum."]}, "run_times": {"this_calculation": ["r²SCAN single point with force-theorem magnetic anisotropy, stopped by an error, 3 runs (20 atoms, 32 k-points, spin-polarised): 44 to 64 s each on 16 vCPUs (Intel Xeon), summing to 2.8 min.", "r²SCAN single point (20 atoms, 32 k-points, spin-polarised): 20 s on 16 vCPUs (Intel Xeon).", "pymatgen, Ewald sums of magnetic dipoles: 1 s on 4 vCPUs (AMD EPYC).", "Together these used 50 vCPU-minutes."]}}